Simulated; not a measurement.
{"formula": "V2PdPt", "space_group": "P4/mmm", "property": "relaxed structure and formation energy", "method": {"name": "r²SCAN", "program": "dft", "known_error": "On magnetic metals in our tests, it missed measured formation enthalpies by 0.08 eV per atom and volumes by 2% on average. Its competing phases and elements may have used any of our builds. Put on one zero, their energies agreed within 0.13 meV per atom in nine of ten, but about one magnetic run in fifty ended in another state."}, "notes": ["A learned potential took the relaxation's first steps, and DFT finished it. No distortion of lower symmetry was looked for, except any that an order of spins or orbitals brings, so the crystal may be unstable against one.", "The values with spin–orbit coupling rest on a further run, with no atom moved and the spins started along c. All the others leave it out.", "The hull is built from a list of measured and predicted phases of these elements, in the same method. Most of those were relaxed by a learned potential and then loosely by DFT, which in a few left the potential's cell as it was.", "In our tests the cohesive energies of 22 transition metals missed by 0.4 eV per atom on average, and a compound carries its elements' errors in proportion.", "The states at the Fermi level are averaged over about 0.1 eV.", "The formation energy is relative to bcc V, fcc Pd (ferromagnetic in r²SCAN, unlike the real metal; the moments lower that metal by about 10 meV per Pd atom) and fcc Pt.", "Our list of phases has no other structure of this formula, so none was compared.", "r²SCAN can give a metal moments that are too large, or that the real one lacks, and can choose the wrong order."], "values": {"formation_energy_eV_per_atom": -0.436, "energy_above_hull_meV_per_atom": 59, "cohesive_energy_eV_per_atom": 5.22, "band_gap_eV": 0.0, "states_at_fermi_level_per_eV_per_atom": 0.91, "unenhanced_sommerfeld_coefficient_mJ_per_K2_per_mol_of_atoms": 2.14, "density_g_per_cm3": 11.79, "volume_Å3_per_atom": 14.21, "magnetic_order": "antiferromagnetic", "kind_of_order_is_decided_in_this_method": true, "net_moment_μB_per_formula_unit": 0.0, "formation_energy_with_spin_orbit_eV_per_atom": -0.434, "band_gap_with_spin_orbit_eV": 0.0, "states_at_fermi_level_with_spin_orbit_per_eV_per_atom": 0.91, "dimensions_of_bonding": 3, "is_polar": false, "nearest_neighbours_Å": {"Pd–Pt": 2.71, "V–V": 2.71}, "neighbours": {"V": "4 V at 2.71 Å, 4 Pd at 2.72 Å and 4 Pt at 2.72 Å [cuboctahedron]", "Pd": "4 Pt at 2.71 Å and 8 V at 2.72 Å [cuboctahedron]", "Pt": "4 Pd at 2.71 Å and 8 V at 2.72 Å [cuboctahedron]"}, "shortest_distances_of_other_pairs_Å": {"Pd–Pd": 3.83, "Pt–Pt": 3.83}, "lowest_mixture_of_other_formulas": [{"formula": "VPd2", "space_group": "Immm", "share_of_atoms": 0.375, "formation_energy_eV_per_atom": -0.314, "structure_is_from": "the Materials Project"}, {"formula": "VPt", "space_group": "Pmma", "share_of_atoms": 0.375, "formation_energy_eV_per_atom": -0.678, "structure_is_from": "the Materials Project"}, {"formula": "V3Pt", "space_group": "Pm-3n", "share_of_atoms": 0.25, "formation_energy_eV_per_atom": -0.492, "structure_is_from": "the Materials Project"}], "energy_above_that_mixture_meV_per_atom": 59}, "structure": {"cell": {"a": 3.834, "c": 3.865}, "sites": [["V", "2e", 0, 0.5, 0.5], ["Pd", "1a", 0, 0, 0], ["Pt", "1c", 0.5, 0.5, 0]], "relaxed_in": "r²SCAN", "before_relaxation": {"source": "a calculated one from the Alexandria database", "space_group": "P4/mmm", "cell": {"a": 3.817, "c": 3.914}, "sites": [["V", "2e", 0, 0.5, 0.5], ["Pd", "1a", 0, 0, 0], ["Pt", "1c", 0.5, 0.5, 0]]}}, "run_times": {"relaxation_and_ground_state": ["The learned potential PET-OMat, first guess at the structure, which DFT may not use (4 atoms): 7 s on 4 vCPUs (AMD EPYC).", "r²SCAN single point, 11 runs: from 3 s (4 atoms, 150 k-points, spin-polarised) to 25 s (8 atoms, 384 k-points, spin-polarised, light settings) on 4 vCPUs, summing to 2.0 min.", "r²SCAN single point, 2 runs (spin-polarised): 7 s (16 atoms, 256 k-points, light settings) and 23 s (8 atoms, 2,025 k-points) on 16 vCPUs (AMD EPYC).", "r²SCAN relaxation, 4 runs (4 atoms, 640 k-points, spin-polarised): from 12 s (5 steps) to 18 s (6 steps) on 4 vCPUs (AMD EPYC), summing to 63 s.", "r²SCAN relaxation, 4 runs: from 7 s (4 atoms, 3,718 k-points, 4 steps) to 19 s (4 atoms, 4,050 k-points, spin-polarised, 5 steps) on 16 vCPUs (AMD EPYC), summing to 48 s.", "r²SCAN single point with band energies (4 atoms, 4,050 k-points, bands at 559 k-points, spin-polarised): 19 s on 16 vCPUs (AMD EPYC).", "r²SCAN single point with density of states (4 atoms, 2,662 k-points, spin-polarised): 18 s on 16 vCPUs (AMD EPYC).", "r²SCAN+SOC single point with density of states (4 atoms, 2,662 k-points): 26 s on 16 vCPUs (AMD EPYC).", "Together these used 50 vCPU-minutes."]}}